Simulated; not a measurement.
{"material": "amorphous Al₀.₈La₀.₂O₁.₀₉N₀.₂₇ on GaN", "family": "amorphous insulators on GaN and silicon carbide", "design": {"channel": "GaN", "host": "Al", "guest": "La", "share": 0.2, "nitrogen": 0.2}, "what": "one periodic stack of amorphous Al₀.₈La₀.₂O₁.₀₉N₀.₂₇ and GaN(0001), with two interfaces", "formula": "Al44Ga120La11H18N137O66", "method": "Quenched from the melt with the learned potential PET-MAD, and partly relaxed in r²SCAN with the channel's inner planes held. The barriers use this stack's line-up, HSE06 edges for the channel, and dielectric-dependent PBE0 edges for the vibrating glass. The channel is two mirrored halves, whose backs are capped with hydrogen and face each other across a gap.", "check_against_measurements": {"summary": "Barriers for holes were compared with 18 photoemission values from three groups, mostly of simple oxides on GaN. A change of insulator within one group's values was 0.63 eV off, against 1.03 eV for predicting no change, but among the metal oxides alone it was hardly better than predicting no change. Barriers for electrons failed the same check (1.6 eV off, no better than no change), and oxynitrides, the interface's own dipole and the other properties are unchecked.", "properties": {"barrier for holes": {"bar": "missed, with an error in a change of 0.63 eV, where 0.5 was allowed and predicting no change gives 1.03", "least_change_taken_as_resolved": "0.65 eV"}}, "failed": {"barrier for electrons": "an error in a change of 1.63 eV, against a bar of 0.50 and 1.60 for predicting no change"}}, "known_limit": "Against 12 measured cases on GaN and SiC, ten of this method's conduction edges were within about 0.8 eV, as often high as low. MgO's was about 3 eV too low, and that of an oxide of Al and Ti 1.5 eV too high. So a change in the barrier for electrons between insulators was no better than predicting none.", "caveats": ["By our own rule, a cell is partly crystallised if its cations' strongest Bragg peak is over half a perfect crystal's. Glassy ones have 0.15 to 0.4 of it, and some lie between.", "The hybrid's gaps of these glasses can miss those of real films by about 2 eV either way. Silica's is 9.9 eV against a measured 8.9 (Afanas'ev and Stesmans, 2000), and MgO's barriers on GaN are 2.3 eV for holes and 0.1 for electrons, against a measured 1.2 and 2.8 (Supardan and colleagues, 2019)."], "against_photoemission": "This very pair wasn't compared. In the check's Al₂O₃ on GaN, the insulator's conduction edge over the channel's valence edge is 0.13 eV above the median of 3 series of measurements (whose values span 0.8 eV), and the barrier for holes is within 0.1 eV of the median of 2 series of measurements (whose values span 0.8 eV). Nitrogen moves the valence edge, and this design may miss by another amount.", "quench_ps": 13.8, "partly_crystallised": false, "strongest_bragg_peak_of_the_cations": 0.203, "barriers_ev": {"electrons": 2.341, "holes": -0.195}, "r2scan_gap_at_one_k_point_ev": 0.38, "largest_force_left_ev_angstrom": 0.082, "structure_from_learned_potential": {"lattice_angstrom": [[9.567, 5.524, 0.0], [-9.567, 5.524, 0.0], [0.0, 0.0, 47.499]], "sites_fractional": [["Ga", 0.0139, 0.5068, 0.5925], ["Ga", 0.169, 0.8381, 0.59], ["Ga", 0.9959, 0.9966, 0.5897], ["Ga", 0.178, 0.3434, 0.5903], ["Ga", 0.3434, 0.6776, 0.5866], ["Ga", 0.3332, 0.1692, 0.5901], ["Ga", 0.5071, 0.5005, 0.5907], ["Ga", 0.6727, 0.8367, 0.5879], ["Ga", 0.5122, 0.0091, 0.5904], ["Ga", 0.6678, 0.3305, 0.5878], ["Ga", 0.8381, 0.6618, 0.5897], ["Ga", 0.8462, 0.177, 0.5932], ["N", 0.1728, 0.6741, 0.5766], ["N", 0.34, 0.0042, 0.5787], ["N", 0.1645, 0.1682, 0.5775], ["N", 0.3447, 0.508, 0.5766], ["N", 0.5093, 0.843, 0.5757], ["N", 0.5001, 0.3325, 0.5761], ["N", 0.6727, 0.667, 0.5776], ["N", 0.837, 0.0074, 0.5772], ["N", 0.6775, 0.1696, 0.5766], ["N", 0.8412, 0.497, 0.577], ["N", 0.9999, 0.8325, 0.5763], ["N", 0.0112, 0.3412, 0.5778], ["Ga", 0.166, 0.667, 0.5355], ["Ga", 0.3344, 0.0006, 0.5362], ["Ga", 0.166, 0.167, 0.536], ["Ga", 0.3347, 0.5002, 0.5354], ["Ga", 0.5014, 0.8352, 0.5349], ["Ga", 0.4996, 0.3331, 0.5353], ["Ga", 0.6672, 0.666, 0.5358], ["Ga", 0.8344, 0.0023, 0.5359], ["Ga", 0.6686, 0.1666, 0.5357], ["Ga", 0.8351, 0.4995, 0.5358], ["Ga", 0.9997, 0.8331, 0.5354], ["Ga", 0.001, 0.3343, 0.5364], ["N", 0.0, 0.5, 0.5225], ["N", 0.1667, 0.8333, 0.5225], ["N", 0.0, 0.0, 0.5225], ["N", 0.1667, 0.3333, 0.5225], ["N", 0.3333, 0.6667, 0.5225], ["N", 0.3333, 0.1667, 0.5225], ["N", 0.5, 0.5, 0.5225], ["N", 0.6667, 0.8333, 0.5225], ["N", 0.5, 0.0, 0.5225], ["N", 0.6667, 0.3333, 0.5225], ["N", 0.8333, 0.6667, 0.5225], ["N", 0.8333, 0.1667, 0.5225], ["Ga", 0.0, 0.5, 0.4813], ["Ga", 0.1667, 0.8333, 0.4813], ["Ga", 0.0, 0.0, 0.4813], ["Ga", 0.1667, 0.3333, 0.4813], ["Ga", 0.3333, 0.6667, 0.4813], ["Ga", 0.3333, 0.1667, 0.4813], ["Ga", 0.5, 0.5, 0.4813], ["Ga", 0.6667, 0.8333, 0.4813], ["Ga", 0.5, 0.0, 0.4813], ["Ga", 0.6667, 0.3333, 0.4813], ["Ga", 0.8333, 0.6667, 0.4813], ["Ga", 0.8333, 0.1667, 0.4813], ["N", 0.1667, 0.6667, 0.4679], ["N", 0.3333, 1.0, 0.4679], ["N", 0.1667, 0.1667, 0.4679], ["N", 0.3333, 0.5, 0.4679], ["N", 0.5, 0.8333, 0.4679], ["N", 0.5, 0.3333, 0.4679], ["N", 0.6667, 0.6667, 0.4679], ["N", 0.8333, 1.0, 0.4679], ["N", 0.6667, 0.1667, 0.4679], ["N", 0.8333, 0.5, 0.4679], ["N", 0.0, 0.8333, 0.4679], ["N", 1.0, 0.3333, 0.4679], ["Ga", 0.1667, 0.6667, 0.4267], ["Ga", 0.3333, 1.0, 0.4267], ["Ga", 0.1667, 0.1667, 0.4267], ["Ga", 0.3333, 0.5, 0.4267], ["Ga", 0.5, 0.8333, 0.4267], ["Ga", 0.5, 0.3333, 0.4267], ["Ga", 0.6667, 0.6667, 0.4267], ["Ga", 0.8333, 1.0, 0.4267], ["Ga", 0.6667, 0.1667, 0.4267], ["Ga", 0.8333, 0.5, 0.4267], ["Ga", 0.0, 0.8333, 0.4267], ["Ga", 1.0, 0.3333, 0.4267], ["N", 0.0, 0.5, 0.4132], ["N", 0.1667, 0.8333, 0.4132], ["N", 0.0, 0.0, 0.4132], ["N", 0.1667, 0.3333, 0.4132], ["N", 0.3333, 0.6667, 0.4132], ["N", 0.3333, 0.1667, 0.4132], ["N", 0.5, 0.5, 0.4132], ["N", 0.6667, 0.8333, 0.4132], ["N", 0.5, 0.0, 0.4132], ["N", 0.6667, 0.3333, 0.4132], ["N", 0.8333, 0.6667, 0.4132], ["N", 0.8333, 0.1667, 0.4132], ["Ga", 0.0, 0.5, 0.372], ["Ga", 0.1667, 0.8333, 0.372], ["Ga", 0.0, 0.0, 0.372], ["Ga", 0.1667, 0.3333, 0.372], ["Ga", 0.3333, 0.6667, 0.372], ["Ga", 0.3333, 0.1667, 0.372], ["Ga", 0.5, 0.5, 0.372], ["Ga", 0.6667, 0.8333, 0.372], ["Ga", 0.5, 0.0, 0.372], ["Ga", 0.6667, 0.3333, 0.372], ["Ga", 0.8333, 0.6667, 0.372], ["Ga", 0.8333, 0.1667, 0.372], ["N", 0.1667, 0.6667, 0.3585], ["N", 0.3333, 1.0, 0.3585], ["N", 0.1667, 0.1667, 0.3585], ["N", 0.3333, 0.5, 0.3585], ["N", 0.5, 0.8333, 0.3585], ["N", 0.5, 0.3333, 0.3585], ["N", 0.6667, 0.6667, 0.3585], ["N", 0.8333, 1.0, 0.3585], ["N", 0.6667, 0.1667, 0.3585], ["N", 0.8333, 0.5, 0.3585], ["N", 0.0, 0.8333, 0.3585], ["N", 1.0, 0.3333, 0.3585], ["H", 0.3333, 1.0, 0.337], ["H", 0.1667, 0.1667, 0.337], ["H", 0.3333, 0.5, 0.337], ["H", 0.5, 0.8333, 0.337], ["H", 0.6667, 0.6667, 0.337], ["H", 0.6667, 0.1667, 0.337], ["H", 0.8333, 0.5, 0.337], ["H", 0.0, 0.8333, 0.337], ["H", 1.0, 0.3333, 0.337], ["Ga", 0.0051, 0.5035, 0.9997], ["Ga", 0.1714, 0.836, 0.9954], ["Ga", 0.0055, 0.9993, 0.9928], ["Ga", 0.1679, 0.3318, 0.0028], ["Ga", 0.3363, 0.6648, 0.0078], ["Ga", 0.3368, 0.1786, 0.0024], ["Ga", 0.5025, 0.506, 0.9988], ["Ga", 0.6731, 0.8357, 0.9981], ["Ga", 0.5, 0.0019, 0.9988], ["Ga", 0.6655, 0.331, 0.0029], ["Ga", 0.8334, 0.6656, 0.0023], ["Ga", 0.8326, 0.1646, 0.0016], ["N", 0.1712, 0.672, 0.0131], ["N", 0.3344, 0.0041, 0.0117], ["N", 0.1614, 0.1618, 0.0137], ["N", 0.3338, 0.4978, 0.0156], ["N", 0.5036, 0.8358, 0.0124], ["N", 0.5057, 0.3418, 0.0148], ["N", 0.6688, 0.6697, 0.0143], ["N", 0.8406, 0.0007, 0.0117], ["N", 0.6653, 0.1631, 0.0144], ["N", 0.836, 0.4992, 0.0144], ["N", 0.0049, 0.8346, 0.0109], ["N", 0.0003, 0.3336, 0.0139], ["Ga", 0.1651, 0.6678, 0.055], ["Ga", 0.333, 0.9999, 0.0537], ["Ga", 0.1643, 0.1642, 0.0546], ["Ga", 0.3338, 0.498, 0.0563], ["Ga", 0.5033, 0.8361, 0.055], ["Ga", 0.5009, 0.335, 0.0554], ["Ga", 0.6665, 0.6668, 0.0547], ["Ga", 0.8358, 0.9996, 0.0534], ["Ga", 0.6666, 0.166, 0.0552], ["Ga", 0.8338, 0.5001, 0.0552], ["Ga", 0.0017, 0.8354, 0.0531], ["Ga", 0.9998, 0.3335, 0.0549], ["N", 0.0, 0.5, 0.0682], ["N", 0.1667, 0.8333, 0.0682], ["N", 0.0, 0.0, 0.0682], ["N", 0.1667, 0.3333, 0.0682], ["N", 0.3333, 0.6667, 0.0682], ["N", 0.3333, 0.1667, 0.0682], ["N", 0.5, 0.5, 0.0682], ["N", 0.6667, 0.8333, 0.0682], ["N", 0.5, 0.0, 0.0682], ["N", 0.6667, 0.3333, 0.0682], ["N", 0.8333, 0.6667, 0.0682], ["N", 0.8333, 0.1667, 0.0682], ["Ga", 0.0, 0.5, 0.1094], ["Ga", 0.1667, 0.8333, 0.1094], ["Ga", 0.0, 0.0, 0.1094], ["Ga", 0.1667, 0.3333, 0.1094], ["Ga", 0.3333, 0.6667, 0.1094], ["Ga", 0.3333, 0.1667, 0.1094], ["Ga", 0.5, 0.5, 0.1094], ["Ga", 0.6667, 0.8333, 0.1094], ["Ga", 0.5, 0.0, 0.1094], ["Ga", 0.6667, 0.3333, 0.1094], ["Ga", 0.8333, 0.6667, 0.1094], ["Ga", 0.8333, 0.1667, 0.1094], ["N", 0.1667, 0.6667, 0.1228], ["N", 0.3333, 1.0, 0.1228], ["N", 0.1667, 0.1667, 0.1228], ["N", 0.3333, 0.5, 0.1228], ["N", 0.5, 0.8333, 0.1228], ["N", 0.5, 0.3333, 0.1228], ["N", 0.6667, 0.6667, 0.1228], ["N", 0.8333, 1.0, 0.1228], ["N", 0.6667, 0.1667, 0.1228], ["N", 0.8333, 0.5, 0.1228], ["N", 0.0, 0.8333, 0.1228], ["N", 1.0, 0.3333, 0.1228], ["Ga", 0.1667, 0.6667, 0.164], ["Ga", 0.3333, 1.0, 0.164], ["Ga", 0.1667, 0.1667, 0.164], ["Ga", 0.3333, 0.5, 0.164], ["Ga", 0.5, 0.8333, 0.164], ["Ga", 0.5, 0.3333, 0.164], ["Ga", 0.6667, 0.6667, 0.164], ["Ga", 0.8333, 1.0, 0.164], ["Ga", 0.6667, 0.1667, 0.164], ["Ga", 0.8333, 0.5, 0.164], ["Ga", 0.0, 0.8333, 0.164], ["Ga", 1.0, 0.3333, 0.164], ["N", 0.0, 0.5, 0.1775], ["N", 0.1667, 0.8333, 0.1775], ["N", 0.0, 0.0, 0.1775], ["N", 0.1667, 0.3333, 0.1775], ["N", 0.3333, 0.6667, 0.1775], ["N", 0.3333, 0.1667, 0.1775], ["N", 0.5, 0.5, 0.1775], ["N", 0.6667, 0.8333, 0.1775], ["N", 0.5, 0.0, 0.1775], ["N", 0.6667, 0.3333, 0.1775], ["N", 0.8333, 0.6667, 0.1775], ["N", 0.8333, 0.1667, 0.1775], ["Ga", 0.0, 0.5, 0.2187], ["Ga", 0.1667, 0.8333, 0.2187], ["Ga", 0.0, 0.0, 0.2187], ["Ga", 0.1667, 0.3333, 0.2187], ["Ga", 0.3333, 0.6667, 0.2187], ["Ga", 0.3333, 0.1667, 0.2187], ["Ga", 0.5, 0.5, 0.2187], ["Ga", 0.6667, 0.8333, 0.2187], ["Ga", 0.5, 0.0, 0.2187], ["Ga", 0.6667, 0.3333, 0.2187], ["Ga", 0.8333, 0.6667, 0.2187], ["Ga", 0.8333, 0.1667, 0.2187], ["N", 0.1667, 0.6667, 0.2322], ["N", 0.3333, 1.0, 0.2322], ["N", 0.1667, 0.1667, 0.2322], ["N", 0.3333, 0.5, 0.2322], ["N", 0.5, 0.8333, 0.2322], ["N", 0.5, 0.3333, 0.2322], ["N", 0.6667, 0.6667, 0.2322], ["N", 0.8333, 1.0, 0.2322], ["N", 0.6667, 0.1667, 0.2322], ["N", 0.8333, 0.5, 0.2322], ["N", 0.0, 0.8333, 0.2322], ["N", 1.0, 0.3333, 0.2322], ["H", 0.3333, 1.0, 0.2537], ["H", 0.1667, 0.1667, 0.2537], ["H", 0.3333, 0.5, 0.2537], ["H", 0.5, 0.8333, 0.2537], ["H", 0.6667, 0.6667, 0.2537], ["H", 0.6667, 0.1667, 0.2537], ["H", 0.8333, 0.5, 0.2537], ["H", 0.0, 0.8333, 0.2537], ["H", 1.0, 0.3333, 0.2537], ["O", 0.0058, 0.2934, 0.9183], ["Al", 0.6724, 0.9984, 0.692], ["O", 0.6633, 0.152, 0.6841], ["Al", 0.6886, 0.1914, 0.6461], ["O", 0.7606, 0.7331, 0.672], ["Al", 0.8106, 0.2284, 0.8507], ["O", 0.284, 0.1667, 0.6283], ["Al", 0.4226, 0.3703, 0.8809], ["O", 0.0671, 0.0412, 0.8355], ["O", 0.6891, 0.827, 0.9603], ["O", 0.1048, 0.7278, 0.7389], ["Al", 0.1407, 0.6454, 0.8288], ["Al", 0.2078, 0.0857, 0.859], ["N", 0.9847, 0.4325, 0.765], ["Al", 0.2277, 0.1331, 0.694], ["Al", 0.6599, 0.6639, 0.9492], ["Al", 0.7102, 0.3537, 0.8949], ["O", 0.9514, 0.2175, 0.8665], ["O", 0.1948, 0.8417, 0.9565], ["Al", 0.825, 0.0202, 0.7501], ["O", 0.842, 0.6838, 0.8659], ["N", 0.8089, 0.3864, 0.8625], ["Al", 0.803, 0.868, 0.6502], ["O", 0.1302, 0.842, 0.6284], ["Al", 0.9544, 0.5579, 0.7473], ["Al", 0.4168, 0.1326, 0.7369], ["N", 0.2981, 0.589, 0.6806], ["Al", 0.4602, 0.6802, 0.7039], ["Al", 0.4922, 0.4105, 0.7036], ["O", 0.5237, 0.8429, 0.6784], ["O", 0.7501, 0.8917, 0.8856], ["O", 0.2832, 0.2697, 0.8574], ["Al", 0.6783, 0.4655, 0.6444], ["N", 0.6623, 0.8211, 0.8329], ["O", 0.7078, 0.3118, 0.7919], ["La", 0.8475, 0.7217, 0.7131], ["N", 0.5135, 0.562, 0.8667], ["O", 0.6357, 0.3004, 0.6264], ["O", 0.7255, 0.6773, 0.9157], ["O", 0.1691, 0.3512, 0.9635], ["Al", 0.0061, 0.3372, 0.953], ["O", 0.4597, 0.1353, 0.7727], ["Al", 0.0814, 0.0504, 0.7509], ["O", 0.771, 0.9058, 0.7794], ["O", 0.4256, 0.9758, 0.7296], ["O", 0.2413, 0.6932, 0.7974], ["O", 0.019, 0.7158, 0.6795], ["La", 0.629, 0.4652, 0.7755], ["Al", 0.5361, 0.9178, 0.7453], ["Al", 0.9548, 0.382, 0.6529], ["O", 0.6286, 0.4406, 0.6796], ["O", 0.3428, 0.239, 0.9661], ["Al", 0.309, 0.5785, 0.8054], ["O", 0.8342, 0.612, 0.6285], ["Al", 0.5772, 0.623, 0.8286], ["O", 0.2531, 0.0071, 0.6753], ["La", 0.2499, 0.8871, 0.7787], ["O", 0.2847, 0.5644, 0.9041], ["Al", 0.373, 0.6133, 0.8714], ["O", 0.7127, 0.1061, 0.7532], ["O", 0.0345, 0.997, 0.9538], ["Al", 0.8147, 0.5373, 0.8432], ["O", 0.5158, 0.4621, 0.6296], ["O", 0.8381, 0.4786, 0.7184], ["O", 0.831, 0.4903, 0.916], ["O", 0.8442, 0.6208, 0.7626], ["Al", 0.0925, 0.356, 0.759], ["O", 0.6616, 0.1898, 0.9112], ["O", 0.1532, 0.7254, 0.8992], ["O", 0.4094, 0.7276, 0.7372], ["N", 0.1279, 0.9771, 0.8917], ["Al", 0.5027, 0.106, 0.8773], ["O", 0.4626, 0.7968, 0.8776], ["N", 0.2307, 0.5471, 0.8429], ["O", 0.8333, 0.1842, 0.9617], ["Al", 0.5209, 0.8475, 0.6413], ["O", 0.5329, 0.2891, 0.8833], ["Al", 0.1468, 0.002, 0.6463], ["O", 0.5187, 0.0182, 0.9597], ["La", 0.2833, 0.0702, 0.934], ["O", 0.2326, 0.3988, 0.6294], ["Al", 0.2162, 0.41, 0.6942], ["O", 0.8018, 0.6245, 0.9632], ["Al", 0.966, 0.1525, 0.6601], ["Al", 0.8905, 0.3905, 0.7973], ["Al", 0.2424, 0.5615, 0.6443], ["Al", 0.8256, 0.4786, 0.9528], ["O", 0.043, 0.3223, 0.6766], ["Al", 0.0066, 0.6742, 0.6445], ["Al", 0.3457, 0.3373, 0.6446], ["O", 0.0079, 0.1661, 0.7592], ["La", 0.9764, 0.7556, 0.9202], ["Al", 0.3355, 0.3786, 0.9479], ["N", 0.3253, 0.325, 0.6831], ["O", 0.3483, 0.0479, 0.8548], ["La", 0.8998, 0.8366, 0.8133], ["O", 0.3688, 0.7106, 0.6257], ["N", 0.0659, 0.5438, 0.6332], ["N", 0.701, 0.5667, 0.8183], ["N", 0.2415, 0.104, 0.7309], ["Al", 0.6205, 0.1389, 0.7796], ["O", 0.9642, 0.9591, 0.6289], ["O", 0.9258, 0.9504, 0.7309], ["Al", 0.6097, 0.8346, 0.7972], ["O", 0.0851, 0.0969, 0.67], ["La", 0.958, 0.0768, 0.9038], ["O", 0.6772, 0.3198, 0.9631], ["O", 0.2109, 0.4271, 0.7302], ["O", 0.3862, 0.9722, 0.9012], ["O", 0.6377, 0.0756, 0.8584], ["Al", 0.2265, 0.88, 0.8761], ["Al", 0.7094, 0.3472, 0.698], ["N", 0.8664, 0.2111, 0.6331], ["N", 0.2418, 0.4213, 0.7836], ["La", 0.0503, 0.4709, 0.8898], ["La", 0.2369, 0.8002, 0.6999], ["O", 0.6616, 0.8323, 0.6271], ["O", 0.3354, 0.3183, 0.9139], ["O", 0.8098, 0.0071, 0.6715], ["O", 0.0836, 0.9524, 0.7801], ["N", 0.51, 0.5586, 0.7245], ["O", 0.6708, 0.9172, 0.7235], ["O", 0.8076, 0.3856, 0.6641], ["O", 0.9577, 0.5481, 0.8196], ["O", 0.5546, 0.0163, 0.63], ["La", 0.1073, 0.2641, 0.8251], ["Al", 0.7033, 0.706, 0.8808], ["La", 0.3646, 0.7784, 0.9255], ["Al", 0.3774, 0.5472, 0.754], ["N", 0.9939, 0.4933, 0.9603], ["Al", 0.6709, 0.1664, 0.9476], ["O", 0.5435, 0.29, 0.7204], ["O", 0.8838, 0.2502, 0.8164], ["N", 0.4852, 0.5369, 0.9604], ["Al", 0.6288, 0.9052, 0.8627], ["N", 0.4923, 0.6406, 0.7923], ["O", 0.153, 0.7928, 0.8435], ["O", 0.5278, 0.9338, 0.7843]]}, "structure_after_r2scan": {"lattice_angstrom": [[9.567, 5.524, 0.0], [-9.567, 5.524, 0.0], [0.0, 0.0, 47.499]], "sites_fractional": [["Ga", 0.0075, 0.5038, 0.5928], ["Ga", 0.1636, 0.835, 0.5906], ["Ga", 0.9895, 0.9921, 0.5904], ["Ga", 0.1719, 0.3398, 0.5907], ["Ga", 0.3376, 0.6736, 0.5869], ["Ga", 0.3279, 0.1665, 0.5912], ["Ga", 0.501, 0.4973, 0.5915], ["Ga", 0.667, 0.834, 0.5886], ["Ga", 0.5061, 0.0055, 0.5906], ["Ga", 0.6612, 0.3274, 0.5881], ["Ga", 0.8319, 0.6591, 0.5902], ["Ga", 0.8395, 0.1744, 0.5937], ["N", 0.1677, 0.6713, 0.5767], ["N", 0.3346, 0.0018, 0.5788], ["N", 0.159, 0.1648, 0.5776], ["N", 0.3393, 0.5047, 0.5767], ["N", 0.5038, 0.8395, 0.5757], ["N", 0.4941, 0.33, 0.5761], ["N", 0.6671, 0.6643, 0.5778], ["N", 0.8316, 0.0045, 0.5774], ["N", 0.6715, 0.1666, 0.5766], ["N", 0.8353, 0.4943, 0.5771], ["N", 0.9949, 0.8293, 0.5763], ["N", 0.0058, 0.3385, 0.5779], ["Ga", 0.1654, 0.6668, 0.5358], ["Ga", 0.3337, 0.0005, 0.5366], ["Ga", 0.1653, 0.1666, 0.5364], ["Ga", 0.3343, 0.4999, 0.5357], ["Ga", 0.5009, 0.8349, 0.5351], ["Ga", 0.4987, 0.3328, 0.5356], ["Ga", 0.6666, 0.6656, 0.5361], ["Ga", 0.8338, 0.002, 0.5363], ["Ga", 0.6681, 0.1663, 0.5359], ["Ga", 0.8344, 0.4992, 0.5361], ["Ga", 0.9991, 0.8328, 0.5357], ["Ga", 0.0004, 0.334, 0.5367], ["N", 0.0, 0.5, 0.5225], ["N", 0.1667, 0.8333, 0.5225], ["N", 0.0, 0.0, 0.5225], ["N", 0.1667, 0.3333, 0.5225], ["N", 0.3333, 0.6667, 0.5225], ["N", 0.3333, 0.1667, 0.5225], ["N", 0.5, 0.5, 0.5225], ["N", 0.6667, 0.8333, 0.5225], ["N", 0.5, 0.0, 0.5225], ["N", 0.6667, 0.3333, 0.5225], ["N", 0.8333, 0.6667, 0.5225], ["N", 0.8333, 0.1667, 0.5225], ["Ga", 0.0, 0.5, 0.4813], ["Ga", 0.1667, 0.8333, 0.4813], ["Ga", 0.0, 0.0, 0.4813], ["Ga", 0.1667, 0.3333, 0.4813], ["Ga", 0.3333, 0.6667, 0.4813], ["Ga", 0.3333, 0.1667, 0.4813], ["Ga", 0.5, 0.5, 0.4813], ["Ga", 0.6667, 0.8333, 0.4813], ["Ga", 0.5, 0.0, 0.4813], ["Ga", 0.6667, 0.3333, 0.4813], ["Ga", 0.8333, 0.6667, 0.4813], ["Ga", 0.8333, 0.1667, 0.4813], ["N", 0.1667, 0.6667, 0.4679], ["N", 0.3333, 1.0, 0.4679], ["N", 0.1667, 0.1667, 0.4679], ["N", 0.3333, 0.5, 0.4679], ["N", 0.5, 0.8333, 0.4679], ["N", 0.5, 0.3333, 0.4679], ["N", 0.6667, 0.6667, 0.4679], ["N", 0.8333, 1.0, 0.4679], ["N", 0.6667, 0.1667, 0.4679], ["N", 0.8333, 0.5, 0.4679], ["N", 0.0, 0.8333, 0.4679], ["N", 1.0, 0.3333, 0.4679], ["Ga", 0.1667, 0.6667, 0.4267], ["Ga", 0.3333, 1.0, 0.4267], ["Ga", 0.1667, 0.1667, 0.4267], ["Ga", 0.3333, 0.5, 0.4267], ["Ga", 0.5, 0.8333, 0.4267], ["Ga", 0.5, 0.3333, 0.4267], ["Ga", 0.6667, 0.6667, 0.4267], ["Ga", 0.8333, 1.0, 0.4267], ["Ga", 0.6667, 0.1667, 0.4267], ["Ga", 0.8333, 0.5, 0.4267], ["Ga", 0.0, 0.8333, 0.4267], ["Ga", 1.0, 0.3333, 0.4267], ["N", 0.0, 0.5, 0.4132], ["N", 0.1667, 0.8333, 0.4132], ["N", 0.0, 0.0, 0.4132], ["N", 0.1667, 0.3333, 0.4132], ["N", 0.3333, 0.6667, 0.4132], ["N", 0.3333, 0.1667, 0.4132], ["N", 0.5, 0.5, 0.4132], ["N", 0.6667, 0.8333, 0.4132], ["N", 0.5, 0.0, 0.4132], ["N", 0.6667, 0.3333, 0.4132], ["N", 0.8333, 0.6667, 0.4132], ["N", 0.8333, 0.1667, 0.4132], ["Ga", 0.0, 0.5, 0.372], ["Ga", 0.1667, 0.8333, 0.372], ["Ga", 0.0, 0.0, 0.372], ["Ga", 0.1667, 0.3333, 0.372], ["Ga", 0.3333, 0.6667, 0.372], ["Ga", 0.3333, 0.1667, 0.372], ["Ga", 0.5, 0.5, 0.372], ["Ga", 0.6667, 0.8333, 0.372], ["Ga", 0.5, 0.0, 0.372], ["Ga", 0.6667, 0.3333, 0.372], ["Ga", 0.8333, 0.6667, 0.372], ["Ga", 0.8333, 0.1667, 0.372], ["N", 0.1667, 0.6667, 0.3585], ["N", 0.3333, 1.0, 0.3585], ["N", 0.1667, 0.1667, 0.3585], ["N", 0.3333, 0.5, 0.3585], ["N", 0.5, 0.8333, 0.3585], ["N", 0.5, 0.3333, 0.3585], ["N", 0.6667, 0.6667, 0.3585], ["N", 0.8333, 1.0, 0.3585], ["N", 0.6667, 0.1667, 0.3585], ["N", 0.8333, 0.5, 0.3585], ["N", 0.0, 0.8333, 0.3585], ["N", 1.0, 0.3333, 0.3585], ["H", 0.3333, 1.0, 0.337], ["H", 0.1667, 0.1667, 0.337], ["H", 0.3333, 0.5, 0.337], ["H", 0.5, 0.8333, 0.337], ["H", 0.6667, 0.6667, 0.337], ["H", 0.6667, 0.1667, 0.337], ["H", 0.8333, 0.5, 0.337], ["H", 0.0, 0.8333, 0.337], ["H", 1.0, 0.3333, 0.337], ["Ga", 0.0015, 0.502, 0.9989], ["Ga", 0.1703, 0.8354, 0.9954], ["Ga", 0.0017, 0.9981, 0.9936], ["Ga", 0.1643, 0.33, 0.0032], ["Ga", 0.3359, 0.6621, 0.0061], ["Ga", 0.3346, 0.1764, 0.0016], ["Ga", 0.4983, 0.5033, 0.9999], ["Ga", 0.6723, 0.8347, 0.9983], ["Ga", 0.4978, 0.9993, 0.9987], ["Ga", 0.6639, 0.33, 0.003], ["Ga", 0.8302, 0.6645, 0.0011], ["Ga", 0.8306, 0.1636, 0.0017], ["N", 0.1702, 0.6699, 0.0125], ["N", 0.333, 0.0033, 0.012], ["N", 0.1604, 0.1611, 0.0139], ["N", 0.3301, 0.4954, 0.0162], ["N", 0.5022, 0.8336, 0.0125], ["N", 0.503, 0.3391, 0.0148], ["N", 0.667, 0.6678, 0.0145], ["N", 0.8386, 0.0003, 0.0123], ["N", 0.6635, 0.162, 0.0146], ["N", 0.834, 0.4995, 0.0142], ["N", 0.0022, 0.8323, 0.0109], ["N", 0.9976, 0.3331, 0.0142], ["Ga", 0.1655, 0.6676, 0.0544], ["Ga", 0.333, 0.0001, 0.0535], ["Ga", 0.1644, 0.1642, 0.0544], ["Ga", 0.3333, 0.4984, 0.0563], ["Ga", 0.5025, 0.8352, 0.0546], ["Ga", 0.5003, 0.3345, 0.0552], ["Ga", 0.6667, 0.6668, 0.0546], ["Ga", 0.8355, 0.9997, 0.0535], ["Ga", 0.6662, 0.1657, 0.0551], ["Ga", 0.8336, 0.5005, 0.0548], ["Ga", 0.001, 0.8345, 0.0528], ["Ga", 0.9993, 0.3336, 0.0548], ["N", 0.0, 0.5, 0.0682], ["N", 0.1667, 0.8333, 0.0682], ["N", 0.0, 0.0, 0.0682], ["N", 0.1667, 0.3333, 0.0682], ["N", 0.3333, 0.6667, 0.0682], ["N", 0.3333, 0.1667, 0.0682], ["N", 0.5, 0.5, 0.0682], ["N", 0.6667, 0.8333, 0.0682], ["N", 0.5, 0.0, 0.0682], ["N", 0.6667, 0.3333, 0.0682], ["N", 0.8333, 0.6667, 0.0682], ["N", 0.8333, 0.1667, 0.0682], ["Ga", 0.0, 0.5, 0.1094], ["Ga", 0.1667, 0.8333, 0.1094], ["Ga", 0.0, 0.0, 0.1094], ["Ga", 0.1667, 0.3333, 0.1094], ["Ga", 0.3333, 0.6667, 0.1094], ["Ga", 0.3333, 0.1667, 0.1094], ["Ga", 0.5, 0.5, 0.1094], ["Ga", 0.6667, 0.8333, 0.1094], ["Ga", 0.5, 0.0, 0.1094], ["Ga", 0.6667, 0.3333, 0.1094], ["Ga", 0.8333, 0.6667, 0.1094], ["Ga", 0.8333, 0.1667, 0.1094], ["N", 0.1667, 0.6667, 0.1228], ["N", 0.3333, 1.0, 0.1228], ["N", 0.1667, 0.1667, 0.1228], ["N", 0.3333, 0.5, 0.1228], ["N", 0.5, 0.8333, 0.1228], ["N", 0.5, 0.3333, 0.1228], ["N", 0.6667, 0.6667, 0.1228], ["N", 0.8333, 1.0, 0.1228], ["N", 0.6667, 0.1667, 0.1228], ["N", 0.8333, 0.5, 0.1228], ["N", 0.0, 0.8333, 0.1228], ["N", 1.0, 0.3333, 0.1228], ["Ga", 0.1667, 0.6667, 0.164], ["Ga", 0.3333, 1.0, 0.164], ["Ga", 0.1667, 0.1667, 0.164], ["Ga", 0.3333, 0.5, 0.164], ["Ga", 0.5, 0.8333, 0.164], ["Ga", 0.5, 0.3333, 0.164], ["Ga", 0.6667, 0.6667, 0.164], ["Ga", 0.8333, 1.0, 0.164], ["Ga", 0.6667, 0.1667, 0.164], ["Ga", 0.8333, 0.5, 0.164], ["Ga", 0.0, 0.8333, 0.164], ["Ga", 1.0, 0.3333, 0.164], ["N", 0.0, 0.5, 0.1775], ["N", 0.1667, 0.8333, 0.1775], ["N", 0.0, 0.0, 0.1775], ["N", 0.1667, 0.3333, 0.1775], ["N", 0.3333, 0.6667, 0.1775], ["N", 0.3333, 0.1667, 0.1775], ["N", 0.5, 0.5, 0.1775], ["N", 0.6667, 0.8333, 0.1775], ["N", 0.5, 0.0, 0.1775], ["N", 0.6667, 0.3333, 0.1775], ["N", 0.8333, 0.6667, 0.1775], ["N", 0.8333, 0.1667, 0.1775], ["Ga", 0.0, 0.5, 0.2187], ["Ga", 0.1667, 0.8333, 0.2187], ["Ga", 0.0, 0.0, 0.2187], ["Ga", 0.1667, 0.3333, 0.2187], ["Ga", 0.3333, 0.6667, 0.2187], ["Ga", 0.3333, 0.1667, 0.2187], ["Ga", 0.5, 0.5, 0.2187], ["Ga", 0.6667, 0.8333, 0.2187], ["Ga", 0.5, 0.0, 0.2187], ["Ga", 0.6667, 0.3333, 0.2187], ["Ga", 0.8333, 0.6667, 0.2187], ["Ga", 0.8333, 0.1667, 0.2187], ["N", 0.1667, 0.6667, 0.2322], ["N", 0.3333, 1.0, 0.2322], ["N", 0.1667, 0.1667, 0.2322], ["N", 0.3333, 0.5, 0.2322], ["N", 0.5, 0.8333, 0.2322], ["N", 0.5, 0.3333, 0.2322], ["N", 0.6667, 0.6667, 0.2322], ["N", 0.8333, 1.0, 0.2322], ["N", 0.6667, 0.1667, 0.2322], ["N", 0.8333, 0.5, 0.2322], ["N", 0.0, 0.8333, 0.2322], ["N", 1.0, 0.3333, 0.2322], ["H", 0.3333, 1.0, 0.2537], ["H", 0.1667, 0.1667, 0.2537], ["H", 0.3333, 0.5, 0.2537], ["H", 0.5, 0.8333, 0.2537], ["H", 0.6667, 0.6667, 0.2537], ["H", 0.6667, 0.1667, 0.2537], ["H", 0.8333, 0.5, 0.2537], ["H", 0.0, 0.8333, 0.2537], ["H", 1.0, 0.3333, 0.2537], ["O", 0.0012, 0.2874, 0.918], ["Al", 0.6526, 0.9905, 0.6922], ["O", 0.6454, 0.1454, 0.6839], ["Al", 0.6724, 0.1844, 0.646], ["O", 0.7415, 0.7237, 0.6727], ["Al", 0.7702, 0.2169, 0.8502], ["O", 0.2715, 0.1607, 0.6288], ["Al", 0.3915, 0.3615, 0.8802], ["O", 0.0239, 0.0341, 0.8353], ["O", 0.6979, 0.8251, 0.9611], ["O", 0.0693, 0.7158, 0.7393], ["Al", 0.1016, 0.6324, 0.8276], ["Al", 0.167, 0.0785, 0.8575], ["N", 0.9563, 0.4212, 0.7665], ["Al", 0.2043, 0.1257, 0.6947], ["Al", 0.6445, 0.657, 0.9493], ["Al", 0.6795, 0.3374, 0.8952], ["O", 0.9067, 0.204, 0.8672], ["O", 0.1987, 0.845, 0.957], ["Al", 0.7975, 0.0102, 0.7504], ["O", 0.8033, 0.6731, 0.8657], ["N", 0.7701, 0.3743, 0.8618], ["Al", 0.7893, 0.8606, 0.6512], ["O", 0.1207, 0.8373, 0.6286], ["Al", 0.9237, 0.5413, 0.7476], ["Al", 0.3892, 0.1225, 0.7373], ["N", 0.282, 0.5827, 0.6808], ["Al", 0.4426, 0.6731, 0.7044], ["Al", 0.4707, 0.4018, 0.7044], ["O", 0.5066, 0.8352, 0.6784], ["O", 0.7014, 0.8767, 0.8867], ["O", 0.2473, 0.2615, 0.8578], ["Al", 0.6675, 0.4568, 0.6455], ["N", 0.6323, 0.81, 0.8331], ["O", 0.6726, 0.2991, 0.7929], ["La", 0.8316, 0.7139, 0.7147], ["N", 0.475, 0.5506, 0.866], ["O", 0.6187, 0.291, 0.626], ["O", 0.6831, 0.6574, 0.9143], ["O", 0.163, 0.3492, 0.9642], ["Al", 0.0016, 0.3336, 0.9523], ["O", 0.4297, 0.126, 0.7733], ["Al", 0.0547, 0.043, 0.7514], ["O", 0.7373, 0.8936, 0.7793], ["O", 0.4001, 0.9681, 0.73], ["O", 0.2079, 0.6825, 0.797], ["O", 0.0019, 0.7094, 0.6793], ["La", 0.5866, 0.4465, 0.776], ["Al", 0.5107, 0.9103, 0.7457], ["Al", 0.938, 0.379, 0.6534], ["O", 0.6036, 0.4253, 0.6798], ["O", 0.339, 0.2348, 0.9654], ["Al", 0.2736, 0.5676, 0.8049], ["O", 0.8216, 0.6052, 0.6285], ["Al", 0.5405, 0.6118, 0.8277], ["O", 0.231, 0.9996, 0.6766], ["La", 0.2238, 0.8862, 0.7825], ["O", 0.2521, 0.5605, 0.9037], ["Al", 0.3339, 0.6018, 0.8702], ["O", 0.6828, 0.0953, 0.7536], ["O", 0.0285, 0.998, 0.9551], ["Al", 0.7747, 0.5231, 0.8428], ["O", 0.5032, 0.4551, 0.63], ["O", 0.8211, 0.4628, 0.7172], ["O", 0.8077, 0.4812, 0.915], ["O", 0.8044, 0.5979, 0.761], ["Al", 0.0642, 0.3467, 0.7591], ["O", 0.6645, 0.1899, 0.9125], ["O", 0.1154, 0.7175, 0.8961], ["O", 0.3869, 0.7213, 0.7368], ["N", 0.0911, 0.9672, 0.8896], ["Al", 0.4573, 0.0958, 0.8713], ["O", 0.4196, 0.7858, 0.8743], ["N", 0.1887, 0.5326, 0.8424], ["O", 0.8308, 0.1812, 0.9622], ["Al", 0.5079, 0.84, 0.6417], ["O", 0.4995, 0.2719, 0.8834], ["Al", 0.1312, 0.995, 0.647], ["O", 0.5192, 0.0111, 0.9602], ["La", 0.2472, 0.0625, 0.9323], ["O", 0.2206, 0.394, 0.6294], ["Al", 0.1976, 0.4046, 0.6948], ["O", 0.7907, 0.6191, 0.9621], ["Al", 0.9468, 0.1487, 0.6611], ["Al", 0.8548, 0.3789, 0.7976], ["Al", 0.229, 0.5558, 0.6447], ["Al", 0.8176, 0.4751, 0.9516], ["O", 0.0232, 0.3178, 0.6773], ["Al", 0.9943, 0.6703, 0.6446], ["Al", 0.3323, 0.3319, 0.6453], ["O", 0.9785, 0.1561, 0.7599], ["La", 0.9316, 0.7442, 0.9136], ["Al", 0.3275, 0.3761, 0.9484], ["N", 0.3045, 0.3174, 0.6837], ["O", 0.3054, 0.0408, 0.8501], ["La", 0.8648, 0.8241, 0.8132], ["O", 0.357, 0.7037, 0.6258], ["N", 0.0532, 0.5392, 0.6333], ["N", 0.6618, 0.5524, 0.8181], ["N", 0.2167, 0.1014, 0.7319], ["Al", 0.5908, 0.1282, 0.7799], ["O", 0.949, 0.9448, 0.629], ["O", 0.9002, 0.9413, 0.7313], ["Al", 0.5779, 0.8254, 0.7975], ["O", 0.0647, 0.0905, 0.6698], ["La", 0.9165, 0.0666, 0.9026], ["O", 0.6736, 0.3165, 0.9638], ["O", 0.1831, 0.4203, 0.7304], ["O", 0.3515, 0.9691, 0.8972], ["O", 0.5959, 0.0646, 0.8567], ["Al", 0.1893, 0.8718, 0.8731], ["Al", 0.6855, 0.3345, 0.6983], ["N", 0.8522, 0.2073, 0.6334], ["N", 0.2142, 0.4102, 0.7836], ["La", 0.0153, 0.4557, 0.889], ["La", 0.213, 0.7852, 0.7025], ["O", 0.65, 0.8272, 0.6275], ["O", 0.3185, 0.3181, 0.9142], ["O", 0.7909, 0.0007, 0.6716], ["O", 0.0535, 0.9433, 0.7807], ["N", 0.4833, 0.5472, 0.7253], ["O", 0.6468, 0.9096, 0.7238], ["O", 0.7875, 0.3808, 0.6632], ["O", 0.9187, 0.5374, 0.8194], ["O", 0.5419, 0.0089, 0.63], ["La", 0.0707, 0.2571, 0.8239], ["Al", 0.6585, 0.6933, 0.8798], ["La", 0.3282, 0.7758, 0.9237], ["Al", 0.3502, 0.5396, 0.7545], ["N", 0.9849, 0.4874, 0.9596], ["Al", 0.6666, 0.1625, 0.9481], ["O", 0.5203, 0.2791, 0.7211], ["O", 0.8461, 0.237, 0.8166], ["N", 0.4726, 0.5353, 0.9623], ["Al", 0.5891, 0.8937, 0.8616], ["N", 0.4577, 0.6333, 0.7925], ["O", 0.1182, 0.7868, 0.8401], ["O", 0.498, 0.9265, 0.785]]}, "definitions": "The barrier for holes is the channel's valence edge less the insulator's, and that for electrons is the insulator's conduction edge less the channel's. By our own rule, the glass's valence edge passes over one filled level for every 20 anions, which in oxides usually puts it 0.2 to 0.7 eV under the highest, and with nitrogen can put it further. Its conduction edge passes over up to as many empty levels that are spread over fewer than ten atoms.", "run_times": ["r²SCAN and HSE06 on the channel's crystal (4 atoms): 11 s on 16 vCPUs (Intel Xeon).", "melt, quench and vibrations of the glass with PET-MAD, 6 runs (118 atoms): 2,097 to 2,229 s each on 4 vCPUs (AMD EPYC).", "r²SCAN relaxation of the glass in the DFT code, 6 runs (118 atoms): 132 to 334 s each on 16 vCPUs (Intel Xeon).", "levels of the glass in the DFT code, once with HSE06 and twice with dielectric-dependent PBE0, 6 runs (118 atoms): 230 to 458 s each on 16 vCPUs (AMD EPYC, Intel Xeon).", "melt and quench of the insulator on the channel with PET-MAD, 10 runs (306 atoms): 1,052 to 4,009 s each on 16 vCPUs (AMD EPYC, Intel Xeon).", "r²SCAN relaxation of the stack in the DFT code, 10 runs (396 atoms): 361 to 1,203 s each on 16 vCPUs (AMD EPYC, Intel Xeon)."]}